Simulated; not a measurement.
{"material": "Li(110) on Ta₂C(01−11) (anti-CdI₂ structure)", "family": "metal films on conducting carbides and nitrides", "design": {"metal": "Li(110)", "substrate": "Ta2C(01-11)"}, "interface": "Li(110) on Ta₂C(01−11) (anti-CdI₂ structure)", "metal_structure": "bcc", "model": "A clean film on a clean face, at 0 K. It is strained to a common cell with at least six of its atoms to a layer, and never to a smaller one or a multiple of that, even where the two lattices match, so it usually meets the face at many different sites. The work of adhesion is the work to part them, or twice the metal's surface energy if that is less. The contact angle follows from it by the Young–Dupré equation.", "method": "r²SCAN+rVV10 with PAW at 450 eV, in the DFT code. The learned potential PET-MAD searched for the face's reconstruction and the film's placing, and DFT relaxed the lowest that it found, with the ceramic's lower half held and the film's outer layers rigid. There is no dipole correction. Each material's crystal and surface energy, and an insulator's band edges, were calculated once beforehand, and aren't among this design's timed runs.", "check_against_measurements": {"summary": "The work of adhesion was compared with published wetting, mostly read at second hand (Samsonov 1980, Xiao 1996, Nicholas 1998, Frage 2002, and others). Nearly all is of liquid drops, whose works were divided by 0.78, the median ratio of the liquids' measured tensions to the calculated surface energies. Only six pairs on these crystals were scored, too few for a verdict. Changes between Ag, Cu, Co and Ni on TiN were 0.89 J/m² off, against 1.68 for predicting none. The one change of substrate was 2.7 J/m² off, against a single doubtful angle for Co on ZrN, so the least change is supported only for a change of metal. On TiN and TiC, Ag, Cu, Co and Sn came out 0.5 to 1.2 J/m² too high. Pairs that reacted in the laboratory or were disputed were left out, though some are allowed here, such as Co on TiC. The angle was not scored, and the height is unchecked. Those six are all on the rock salt structure. Two that were found later, Cu on Mo₂C and Ag on Ti₂SnC, were missed by 0.1 and 0.2 J/m². The second was calculated to wet fully, so its value is just twice silver's surface energy. The other structures are unchecked, as are films of Sb, Bi and compounds.", "properties": {"work of adhesion": {"bar": "missed, with an error in a change of 1.30 J/m² where at most 0.45 was allowed, on 4 independent changes where 8 were needed", "least_change_taken_as_resolved": "1.5 J/m²"}}}, "caution": "Some of these results are doubtful; see the notes after them.", "work_of_adhesion_J_per_m2": 1.1, "work_to_part_J_per_m2": 2.13, "work_to_part_before_sides_relax_J_per_m2": 2.3, "work_to_part_by_PET_MAD_J_per_m2": 2.04, "given_back_as_sides_relax_J_per_m2": {"film": 0.12, "ceramic": 0.05}, "contact_angle_degrees": 0, "metal_surface_energy_J_per_m2": 0.55, "ceramic_surface_energy_mean_of_both_faces_J_per_m2": 3.0, "first_layer_above_highest_ceramic_atom_angstrom": 2.15, "first_layer_to_nearest_ceramic_atom": {"Li–Ta": {"least_angstrom": 2.97, "mean_angstrom": 3.01, "film_atoms": 8, "film_atoms_near_the_least": 8, "near_means_within_angstrom": 0.35}, "Li–C": {"least_angstrom": 2.09, "mean_angstrom": 2.85, "film_atoms": 8, "film_atoms_near_the_least": 4, "near_means_within_angstrom": 0.35}}, "in_the_top_angstrom_of_a_cell_of_the_bare_face": "1 C and 2 Ta", "area_angstrom2": 69.7, "film_principal_strains": [0.0277, -0.0064], "angle_as_laid_between_film_shortest_in_plane_bond_and_face_shortest_repeat_degrees": 27.3, "k_mesh": [5, 2, 1], "crystals": ["Ta₂C is indexed in P-3m1, with a = 3.103 Å, c = 4.933 Å, as DFT relaxed it. It started from the Crystallography Open Database's entry 8101059, which PET-MAD relaxed first."], "structure_relaxed_by_PET_MAD": {"cell_angstrom": [[1.551, 5.617, 0.0], [-10.86, 5.617, 0.0], [0.0, 0.0, 27.956]], "elements": ["Ta", "Ta", "Ta", "Ta", "C", "C", "C", "C", "Ta", "Ta", "Ta", "Ta", "Ta", "Ta", "Ta", "Ta", "C", "C", "C", "C", "Ta", "Ta", "Ta", "Ta", "Ta", "Ta", "Ta", "Ta", "C", "C", "C", "C", "Ta", "Ta", "Ta", "Ta", "Ta", "Ta", "Ta", "Ta", "C", "C", "C", "C", "Ta", "Ta", "Ta", "Ta", "Li", "Li", "Li", "Li", "Li", "Li", "Li", "Li", "Li", "Li", "Li", "Li", "Li", "Li", "Li", "Li", "Li", "Li", "Li", "Li", "Li", "Li", "Li", "Li", "Li", "Li", "Li", "Li", "Li", "Li", "Li", "Li"], "positions_angstrom": [[-6.205, 6.671, 5.564], [-3.102, 6.671, 5.564], [-9.308, 6.671, 5.564], [-1.551, 1.054, 5.564], [-7.757, 8.163, 5.5], [-4.654, 8.163, 5.5], [0.0, 2.546, 5.5], [-3.103, 2.546, 5.5], [-7.757, 4.025, 5.847], [-4.654, 4.025, 5.847], [-9.308, 9.642, 5.847], [-1.551, 4.025, 5.847], [-7.757, 7.942, 7.819], [-4.654, 7.942, 7.819], [-0.0, 2.325, 7.819], [-3.103, 2.325, 7.819], [-6.206, 9.474, 7.987], [-4.654, 3.856, 7.987], [-9.308, 9.474, 7.987], [-1.551, 3.856, 7.987], [-9.308, 5.385, 8.174], [-6.206, 5.385, 8.174], [-0.0, 5.385, 8.174], [-3.103, 5.385, 8.174], [-6.208, 9.229, 10.184], [-4.656, 3.613, 10.183], [-9.311, 9.227, 10.186], [-1.555, 3.611, 10.186], [-9.311, 5.143, 10.382], [-6.208, 5.145, 10.383], [-0.002, 5.142, 10.384], [-3.104, 5.145, 10.385], [-7.764, 6.662, 10.516], [-4.658, 6.664, 10.513], [-0.004, 1.046, 10.517], [-1.554, 6.662, 10.516], [-9.314, 4.973, 12.512], [-6.209, 4.98, 12.511], [-0.008, 4.978, 12.514], [-3.111, 4.978, 12.516], [-7.759, 6.497, 12.758], [-4.657, 6.501, 12.754], [-0.001, 0.877, 12.755], [-1.555, 6.496, 12.757], [-6.205, 7.985, 12.814], [-3.101, 7.983, 12.813], [-9.308, 7.981, 12.829], [-1.551, 2.363, 12.829], [-15.558, 11.915, 14.849], [-12.47, 11.81, 14.849], [-10.844, 9.221, 15.122], [-7.614, 9.1, 15.145], [-15.364, 14.843, 15.117], [-12.358, 14.808, 15.141], [-9.292, 11.798, 14.827], [-17.105, 17.345, 14.834], [-16.376, 15.029, 17.684], [-13.698, 13.356, 17.412], [-10.734, 12.49, 17.321], [-8.07, 10.904, 17.519], [-15.268, 10.899, 17.527], [-12.399, 10.014, 17.629], [-9.537, 8.323, 17.476], [-6.854, 6.92, 17.43], [-15.805, 13.089, 20.0], [-13.09, 11.685, 20.0], [-10.375, 10.281, 20.0], [-7.66, 8.876, 20.0], [-13.672, 15.196, 20.0], [-10.957, 13.791, 20.0], [-8.242, 12.387, 20.0], [-16.386, 16.6, 20.0], [-16.096, 14.845, 22.456], [-13.381, 13.44, 22.456], [-10.666, 12.036, 22.456], [-7.951, 10.632, 22.456], [-15.514, 11.334, 22.456], [-12.799, 9.93, 22.456], [-10.084, 8.525, 22.456], [-7.369, 7.121, 22.456]]}, "structure_relaxed_by_DFT": {"cell_angstrom": [[1.551, 5.617, 0.0], [-10.86, 5.617, 0.0], [0.0, 0.0, 27.956]], "elements": ["Ta", "Ta", "Ta", "Ta", "C", "C", "C", "C", "Ta", "Ta", "Ta", "Ta", "Ta", "Ta", "Ta", "Ta", "C", "C", "C", "C", "Ta", "Ta", "Ta", "Ta", "Ta", "Ta", "Ta", "Ta", "C", "C", "C", "C", "Ta", "Ta", "Ta", "Ta", "Ta", "Ta", "Ta", "Ta", "C", "C", "C", "C", "Ta", "Ta", "Ta", "Ta", "Li", "Li", "Li", "Li", "Li", "Li", "Li", "Li", "Li", "Li", "Li", "Li", "Li", "Li", "Li", "Li", "Li", "Li", "Li", "Li", "Li", "Li", "Li", "Li", "Li", "Li", "Li", "Li", "Li", "Li", "Li", "Li"], "positions_angstrom": [[-6.205, 6.671, 5.564], [-3.102, 6.671, 5.564], [-9.308, 6.671, 5.564], [-1.551, 1.054, 5.564], [-7.757, 8.163, 5.5], [-4.654, 8.163, 5.5], [0.0, 2.546, 5.5], [-3.103, 2.546, 5.5], [-7.757, 4.025, 5.847], [-4.654, 4.025, 5.847], [-9.308, 9.642, 5.847], [-1.551, 4.025, 5.847], [-7.757, 7.942, 7.819], [-4.654, 7.942, 7.819], [-0.0, 2.325, 7.819], [-3.103, 2.325, 7.819], [-6.206, 9.474, 7.987], [-4.654, 3.856, 7.987], [-9.308, 9.474, 7.987], [-1.551, 3.856, 7.987], [-9.308, 5.385, 8.174], [-6.206, 5.385, 8.174], [0.0, 5.385, 8.174], [-3.103, 5.385, 8.174], [-6.206, 9.233, 10.159], [-4.654, 3.617, 10.158], [-9.309, 9.234, 10.16], [-1.552, 3.615, 10.161], [-9.308, 5.16, 10.349], [-6.205, 5.161, 10.347], [0.001, 5.16, 10.35], [-3.102, 5.16, 10.35], [-7.757, 6.687, 10.506], [-4.652, 6.687, 10.503], [0.001, 1.071, 10.508], [-1.55, 6.686, 10.506], [-9.309, 4.991, 12.491], [-6.205, 4.997, 12.486], [-0.002, 4.996, 12.493], [-3.104, 4.995, 12.493], [-7.755, 6.502, 12.756], [-4.65, 6.506, 12.753], [0.004, 0.885, 12.756], [-1.548, 6.503, 12.757], [-6.199, 8.004, 12.816], [-3.092, 8.004, 12.812], [-9.301, 8.001, 12.824], [-1.544, 2.384, 12.827], [-15.531, 11.956, 14.835], [-12.445, 11.878, 14.841], [-10.829, 9.254, 15.13], [-7.639, 9.138, 15.159], [-15.367, 14.856, 15.11], [-12.35, 14.83, 15.137], [-9.276, 11.885, 14.828], [-17.087, 17.424, 14.818], [-16.346, 14.97, 17.654], [-13.626, 13.384, 17.393], [-10.719, 12.397, 17.322], [-8.03, 10.932, 17.484], [-15.288, 10.995, 17.501], [-12.437, 9.973, 17.593], [-9.594, 8.392, 17.503], [-6.932, 6.909, 17.384], [-15.797, 13.088, 19.973], [-13.082, 11.684, 19.973], [-10.367, 10.28, 19.973], [-7.652, 8.876, 19.973], [-13.664, 15.195, 19.973], [-10.949, 13.79, 19.973], [-8.234, 12.386, 19.973], [-16.379, 16.599, 19.973], [-16.088, 14.844, 22.43], [-13.373, 13.44, 22.43], [-10.658, 12.035, 22.43], [-7.943, 10.631, 22.43], [-15.506, 11.333, 22.43], [-12.791, 9.929, 22.43], [-10.076, 8.524, 22.43], [-7.361, 7.12, 22.43]]}, "work_of_adhesion_is_capped": "The calculated work to part is larger than the metal's own work of cohesion, so the work of adhesion is the latter. The work to part is the interface's, and a margin of under about 0.1 J/m² doesn't settle which would break first.", "notes_on_the_results": {"warnings": ["The first layer's atoms have moved sideways against one another by 1.1 Å in rms, so that layer has turned or rearranged under the rest of the film, and the results are for that structure. In PET-MAD this placing takes 2.04 J/m² to part, against a median of 2.04 for all 16."]}, "run_times": ["search of a film's placings with PET-MAD (80 atoms): 56 s on 16 vCPUs (Intel Xeon).", "r²SCAN+rVV10 relaxation of a slab, 5 runs (32 to 80 atoms): 23 to 204 s each on 16 vCPUs (AMD EPYC, Intel Xeon)."]}